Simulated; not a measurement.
{"formula": "La4Ag", "space_group": "I4/mmm", "property": "electric field gradients and quadrupole couplings", "method": {"name": "r²SCAN", "program": "dft", "known_error": "In our tests on 74 crystals, none a known magnet or with a U, 83 quadrupole couplings lay typically 10% from the measured ones, but small ones can be far off, and in four salts with nearly degenerate d orbitals Fe's Mössbauer splittings were mostly 1.6 to 3 times too large."}, "notes": ["The gradients are for atoms at rest. Vzz is the tensor's principal value of largest size. A coupling is the size of eQVzz/h, for the isotope's tabulated quadrupole moment Q (Stone, IAEA, INDC(NDS)-0833, 2021). A site's number counts its element's sites in the structure's order.", "The gradients are those of the magnetic state, whose order, uneven filling of the orbitals or slight distortion can give a site a gradient or an asymmetry that the structure's symmetry forbids. Where it makes a site's atoms differ, the largest is given. An NQR line leaves out the hyperfine field of that order, which would split it.", "The remaining notes are on the crystal's structure and ground state.", "r²SCAN can give a metal moments that are too large, or that the real one lacks, and can choose the wrong order."], "caution": "Some of these results are doubtful; see the notes after them.", "structure": {"cell": {"a": 3.82, "c": 23.528}, "sites": [["La", "4e", 0, 0, 0.1947], ["La", "4e", 0, 0, 0.419], ["Ag", "2a", 0, 0, 0]], "relaxed_in": "r²SCAN", "starting_structure": "a calculated one from the Alexandria database"}, "values": {"sites": {"La1": {"Vzz_1e21_V_per_m2": 2.25, "asymmetry": 0.0, "Vzz_axis": "along c", "isotope": "139La", "quadrupole_coupling_size_MHz": 11.2, "highest_NQR_line_MHz": 2.4}, "La2": {"Vzz_1e21_V_per_m2": 1.48, "asymmetry": 0.0, "Vzz_axis": "along c", "isotope": "139La", "quadrupole_coupling_size_MHz": 7.39, "highest_NQR_line_MHz": 1.58}, "Ag": {"Vzz_1e21_V_per_m2": -4.5, "asymmetry": 0.0}}}, "ground_state": {"method": "r²SCAN", "program": "dft", "energy_above_hull_meV_per_atom": 0, "magnetic_order": "ferromagnetic"}, "notes_on_the_results": {"notes": ["At Ag, a coarser mesh of k-points may change the gradient by up to a quarter, or by 0.04 × 10²¹ V/m² where it is small."]}, "run_times": {"this_property": ["r²SCAN single point with electric field gradients, 2 runs (5 atoms, spin-polarised): 34 s (1,152 k-points) and 53 s (2,304 k-points) on 16 vCPUs (AMD EPYC)."]}}